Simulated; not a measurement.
{"formula": "NaFeCmWO6", "space_group": "P2_1", "property": "magnetic ground state among collinear orders", "method": {"name": "r²SCAN+U (U = 2.5 eV on Fe and 3 eV on W)", "program": "dft", "known_error": "On oxides and halides with a U in our tests, it told rightly whether a magnet has a net moment or is an antiferromagnet in 158 of 184, missed measured ordered moments by 0.3 μB on average, and gave an order to 10 of 11 that really have none."}, "notes": ["The moments are spins alone, and a site's is that within a sphere whose radius is about 0.4 of its atom's shortest bond.", "A label such as O6 counts that element's sites, in the structure's order.", "The values with spin–orbit coupling rest on a further run, with no atom moved and the spins started along c. All the others leave it out.", "Nearly all the compounds of Cm from which the hull is built are copies of like elements' compounds, so a missing competing phase is likelier than usual.", "In our tests on oxides, the gap in r²SCAN with a U missed measured ones by 0.5 eV on average, and was about as often too wide as too narrow."], "caution": "Some of these results are doubtful; see the notes after them.", "values": {"magnetic_order": "antiferromagnetic", "kind_of_order_is_decided_in_this_method": true, "net_moment_μB_per_formula_unit": 0.0, "site_moments_μB": {"Fe": [3.44, -3.44], "Cm": [6.38, -6.38], "O6": [0.03, -0.03]}, "with_spin_orbit": {"sizes_of_spin_moments_μB": {"Fe": 3.43, "Cm": 6.2}}, "without_it_on_the_same_k_points": {"sizes_of_spin_moments_μB": {"Fe": 3.44, "Cm": 6.38}}, "list_of_orders": [{"order": "the ground state's order (spins opposed in all of the Cm–Fe pairs at 3.24 Å, all at 3.39 Å, all of the Fe–Fe pairs at 5.47 Å and none at 5.51 Å)", "energy_meV_per_magnetic_atom": -9.5}, {"order": "spins opposed in all of the Cm–Fe pairs at 3.24 Å, all at 3.39 Å, half of the Fe–Fe pairs at 5.47 Å and all at 5.51 Å", "energy_meV_per_magnetic_atom": -8.2}, {"order": "spins opposed in half of the Cm–Fe pairs at 3.24 Å, all at 3.39 Å, 3/4 of the Fe–Fe pairs at 5.47 Å and half at 5.51 Å", "energy_meV_per_magnetic_atom": -7.7}, {"order": "Cm opposed to Fe (spins opposed in all of the Cm–Fe pairs at 3.24 Å, all at 3.39 Å, none of the Fe–Fe pairs at 5.47 Å and none at 5.51 Å)", "energy_meV_per_magnetic_atom": -6.0}, {"order": "parallel spins", "energy_meV_per_magnetic_atom": 0}]}, "structure": {"cell": {"a": 5.455, "b": 5.533, "c": 7.96, "beta": 90.38}, "sites": [["Na", "2a", 0.2508, 0, 0.4991], ["Fe", "2a", 0.2508, 0.5377, 0.2559], ["Cm", "2a", 0.262, 0.0804, 0.0004], ["W", "2a", 0.2393, 0.5298, 0.7336], ["O", "2a", 0.0465, 0.2147, 0.2797], ["O", "2a", 0.0765, 0.2341, 0.7124], ["O", "2a", 0.1561, 0.5, 0.9889], ["O", "2a", 0.3293, 0.5633, 0.5157], ["O", "2a", 0.4441, 0.7974, 0.8102], ["O", "2a", 0.4702, 0.8245, 0.1954]], "relaxed_in": "r²SCAN+U (U = 2.5 eV on Fe and 3 eV on W)", "starting_structure": "a guess, made by putting other elements into another crystal's structure, with its cell estimated from like compounds, by learned potentials and a fit to DFT's volumes"}, "ground_state": {"method": "r²SCAN+U", "program": "dft", "energy_above_hull_meV_per_atom": 0}, "notes_on_the_results": {"notes": ["By their coarse meshes of k-points, the list's energies can be several meV off.", "The lowest calculated mixture of competing phases rests on the fitted energy of Fe, with which that metal's compounds are usually off by 0.1 eV for each of its atoms, and seldom by over 0.3. Alloys and other metal-rich compounds of Fe are left out in r²SCAN+U, and one of them might lower the mixture.", "Spins are opposed in all of the Cm–Fe pairs at 3.25 Å and in all at 3.37 Å. The spins form alternating (101) layers, 1.1 to 2.4 Å apart.", "This is the lowest state found from 19 collinear starts. The list's distances and energies, per Fe or Cm atom, are from rougher runs with fewer k-points, on the structure relaxed from parallel spins. With the two compared states relaxed and with the full k-points, this state lies 10.0 meV per Fe or Cm atom below parallel spins. The list leaves out further states, from −7.6 up.", "The electrons with a U may settle in several states, and this is the lowest that a search found in this cell."]}}